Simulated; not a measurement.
{"formula": "Ti8MoSb2", "space_group": "Immm", "property": "orbital make-up of the electronic states", "method": {"name": "r²SCAN, with Löwdin's projections of the states", "program": "our DFT code", "known_error": "In our tests on 61 crystals, our DFT code and VASP agreed within 0.05 eV on a centre and 1 point on a share nine times in ten, but another choice of orbitals often changes a share by 10 to 60% of itself, and typically moves a centre by 0.1 eV, or by 0.3 for an early metal's d and 0.7 for a metal's p."}, "notes": ["Our DFT code projects the states on free atoms' orbitals, made orthogonal by Löwdin's method, and our own script averages over energy, so counts and shares are approximate.", "A shell's centre is the mean energy of the middle 80% of its filled states, over all its element's atoms, and its marks are the means around their 10% and 90% points. Its count includes its share of the bonds, so a formally empty shell has one too.", "Energies are from the Fermi level, and states are counted down to −17 eV. A shell may have gaps between its marks, so its centre is a mean and needn't be a level. Weight in a distant band can pull a mark far out, and the centre too.", "Densities of states are of both spins, and are converged to about 5%, except beside narrow peaks and in dips. Those at the Fermi level are averaged over about 0.1 eV, so beside a steep edge they take in its tail.", "The rest of the states lies in shells that aren't named, such as most elements' outer s, or in no orbital, as between the atoms. Most metals' empty p shells aren't projected on, so their neighbours' counts and shares take in part of that weight.", "These states are calculated without spin–orbit coupling, which would split Sb 5p."], "caution": "The crystal's structure or ground state is in some doubt; see the notes after the results.", "values": {"filled_shells": {"Ti 3d": {"electrons_per_atom": 3.0, "centre_eV": -1.43, "lower_mark_eV": -3.7, "upper_mark_eV": -0.3}, "Mo 4d": {"electrons_per_atom": 5.5, "centre_eV": -2.15, "lower_mark_eV": -2.9, "upper_mark_eV": -1.1}, "Sb 5s": {"electrons_per_atom": 1.5, "centre_eV": -10.75, "lower_mark_eV": -11.2, "upper_mark_eV": -8.5}, "Sb 5p": {"electrons_per_atom": 3.8, "centre_eV": -4.23, "lower_mark_eV": -5.6, "upper_mark_eV": -2.4}}, "states_at_the_fermi_level_per_eV_per_atom": 0.63, "mean_states_per_eV_per_atom_in_ranges_from_the_fermi_level": {"−1.5 to 0 eV": 1.08, "−0.3 to 0 eV": 0.68, "0 to 0.3 eV": 0.79, "0 to 1.5 eV": 1.08}, "shares_at_the_fermi_level_percent": {"Ti 3d": 86, "Mo 4d": 4, "Sb 5p": 2, "the rest": 9}, "states_at_the_fermi_level_per_eV_per_atom_of_its_element": {"Ti 3d": 0.75, "Mo 4d": 0.26, "Sb 5s": 0.008, "Sb 5p": 0.058}}, "structure": {"cell": {"a": 4.682, "b": 6.253, "c": 13.443}, "sites": [["Ti", "4g", 0, 0.251, 0], ["Ti", "4i", 0, 0, 0.1707], ["Ti", "8l", 0, 0.2414, 0.3608], ["Mo", "2b", 0, 0.5, 0.5], ["Sb", "4j", 0.5, 0, 0.3166]], "relaxed_in": "r²SCAN", "starting_structure": "a calculated one from the Alexandria database"}, "ground_state": {"method": "r²SCAN", "program": "our DFT code", "energy_above_hull_meV_per_atom": 77, "magnetic_order": "antiferromagnetic"}, "notes_on_the_results": {"notes": ["Within 1.5 eV of the Fermi level the density of states, per eV and atom and averaged over about 0.1 eV, is highest (1.48) at −0.80 eV. It stays above half of that from −1.43 to −0.23 eV. Within 1.5 eV of the Fermi level it is lowest (0.63) at −0.05 eV.", "The remaining notes are on the crystal's structure and ground state.", "Only some starts reach its moments, and DFT often gives such a metal moments that the real one lacks, so this one's may not be real."]}, "run_times": {"this_property": ["Our DFT code, r²SCAN single point with density of states (11 atoms, 8×8×8 k-mesh, 15×15×15 k-mesh for the density of states, spin-polarised): 4.4 min on 16 vCPUs (AMD EPYC)."]}}